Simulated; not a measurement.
{"step": "IrCp(CO)2* + H* → Ir(CO)2* + CpH*", "abbreviations": {"CpH": "cyclopentadiene, C5H6", "Cp": "cyclopentadienyl, C5H5"}, "face": "IrSi(011)", "about": "Part of a network of reactions for the thermal atomic layer deposition of IrSi on itself. The slab was cut from the crystal at rev-vdW-DF2's lattice (a = 5.556, b = 3.295, c = 6.265 Å), and is 7.4 Å thick, with its lowest 50% of atoms held and Si outermost. In rev-vdW-DF2 it had the lowest surface energy, by only 1 to 3%, of 38 endings of 9 low-index faces that aren't polar, each in its smallest cell, at chemical potentials midway between those of the film's equilibria with its two neighbouring solids. In rev-vdW-DF2's tests of this slab with Cl, CO and an adatom, a finer k-mesh than the energies' moved an energy of adsorption by up to 0.03 eV (1.6%), and more held layers by 0.07 eV (4.1%), where the percentages are of those energies' mean size.", "method": "Plane-wave PAW DFT in our DFT code. rev-vdW-DF2 made the structures and vibrations, from starts that learned potentials proposed, and r²SCAN+rVV10, optB88-vdW and RPBE are single points on those structures. optB88-vdW is close kin to rev-vdW-DF2, so their agreement shows little, and RPBE has no dispersion, so it binds large fragments too weakly. A star marks what is adsorbed. Each fragment is alone in its cell on a clean face, where a film that grows is crowded and rough. Energies are electronic, with no zero-point energy unless they say so. The slab is Ir48Si48, with its lowest 48 atoms held, in a cell of 1.57 nm² by 25 Å, with a dipole correction. Its k-mesh is 2×2 shifted for structures and 2×2 shifted for energies, which are extrapolated from a Gaussian smearing of 0.2 eV. Each energy had a search for lower electronic states. rev-vdW-DF2's also tested for a magnet, and the other methods have spin only where it found one. Wavenumbers are with the slab held still, so by the reduced mass the stretch of a bond to one of its atoms is too low, by up to about half where that atom is much the lighter. Reactants and products are each at their lowest found, and apart, from runs that aren't among those timed here. For a metal complex that any cycle doses, a whole silane, H2, O2, O3 and N2O, that is only among the forms in which it lands from the gas. Atoms count as bonded within 1.22 times the sum of their covalent radii plus 0.1 Å, and hollows of different stacking aren't told apart.", "search": "The learned potential PET-MAD began 32 scans, and refined the lowest. Another learned potential climbed from 32 copies of the lowest tops. DFT tried 2 of the lowest paths, and a lower one may exist. Moves between sites and conformers are taken to be faster than the step. One calculator jumped between all these structures, which is the likely cause of any warning on its trajectory's energy.", "known_errors": ["Against 15 barriers of small molecules on Ru, Rh, Ir and NiAl, derived from measurements (three are those of functionals that match molecular beams, one of them RPBE), the mean absolute error was 0.41 eV (46% of the mean size) in rev-vdW-DF2, 0.50 (55%) in r²SCAN+rVV10, 0.35 (39%) in optB88-vdW and 0.16 (18%) in RPBE. On average rev-vdW-DF2 put the 7 from the gas 0.56 eV (77%) too low, the 5 splittings on the surface 0.29 eV (31%) too low and the 3 recombinations 0.28 eV (22%) too high. In rev-vdW-DF2, 29 differences between them of over 0.2 eV (0.87 on average) were 58% off, and 86% had the right sign. So rev-vdW-DF2 missed our pass mark (0.2 eV and 25%, with differences under 50% off and 85% right in sign). RPBE met it. Trends between faces are barely tested. No measured case had a halogen, a precursor or a large ligand, or was on Mo or a silicide.", "In all 26 whole reactions that were checked against tabulated enthalpies (of metal halides, carbonyls and RuO₄), all four methods put the way from the gaseous precursor to the film too far uphill, by a mean 1.6 to 1.9 eV a molecule (47% to 57% of the mean size). Their spread doesn't show this error, and how it's shared among the steps is unknown.", "A random 162 steps were searched again on PET-MAD alone, about three times as hard and from another seed. In rev-vdW-DF2 its top was over 0.1 eV lower (about 14% of a typical barrier) in 24, and that much higher in 11. Only 10 of the lower ones were converged saddles that lead to the products, and those were at most 0.5 eV lower.", "As a test of the program alone, VASP made r²SCAN+rVV10 single points on the same structures for 1099 steps of smaller fragments without spin. Its barriers differed from our DFT code's by a mean 0.004 eV (0.6% of their mean size), and by at most 0.03."], "outcome": "The top is a saddle that was converged on DFT's forces, with a negative curvature along its mode. DFT relaxations from its two sides gave the structures before and after it. Those could stop at 0.05 eV/Å, so either may be a shelf and no true minimum. It's the highest point of a path of several stages, not all of which DFT followed. The Ir–C distance is already 2.63 Å in the minimum before this saddle, which is past what counts as a bond. ", "top_above_the_reactants_eV": {"r²SCAN+rVV10": 1.82, "optB88-vdW": 1.02, "RPBE": 0.93}, "reaction_energy_eV": {"rev-vdW-DF2": -1.24, "r²SCAN+rVV10": -1.07, "optB88-vdW": -1.52, "RPBE": -1.67, "range": "0.60 eV, 44% of their mean size (0.45 eV without RPBE)", "signs": "agree"}, "rates": {"about": "By transition-state theory, at kT/h over the highest in free energy of the top and the two sides, with no tunnelling, diffusion or count of equivalent paths. Where two fragments meet, a constant is per site, and is to be multiplied by both coverages. The adsorbate's atoms vibrate harmonically on a rigid slab, with imaginary modes and those under 50 cm⁻¹ raised to that, which understates the entropy of what is loosely bound.", "°C": [200, 300, 400], "forward": {"rev-vdW-DF2_zero_point_change_to_the_top_eV": -0.07, "rev-vdW-DF2_prefactor_over_the_top_at_300_°C_per_s": "7.6e+13", "log10_rate_constant_per_s": {"rev-vdW-DF2": [-0.6, 2.0, 3.8], "r²SCAN+rVV10": [-4.8, -1.5, 0.9], "optB88-vdW": [3.7, 5.6, 6.9], "RPBE": [4.7, 6.3, 7.5], "range": [9.5, 7.8, 6.6], "range_without_RPBE": [8.5, 7.1, 6.0]}}, "backward": {"rev-vdW-DF2_zero_point_change_to_the_top_eV": -0.2, "rev-vdW-DF2_prefactor_over_the_top_at_300_°C_per_s": "2.4e+12", "log10_rate_constant_per_s": {"rev-vdW-DF2": [-13.9, -9.2, -6.0], "r²SCAN+rVV10": [-16.3, -11.3, -7.7], "optB88-vdW": [-12.6, -8.2, -5.1], "RPBE": [-13.2, -8.7, -5.5], "range": [3.7, 3.1, 2.6], "range_without_RPBE": [3.7, 3.1, 2.6]}}}, "in_rev-vdW-DF2": {"apart": {"IrCp(CO)2*": "Ir to 2 Ir and 2 Si; C to 1 Si (×2); C to 1 Ir (×2); C to 1 Ir and 1 Si; O to 1 Si", "H*": "H to 1 Ir", "Ir(CO)2*": "Ir to 4 Ir and 2 Si", "CpH*": "C to 1 Ir (×2); C to 1 Si (×2)"}, "along_the_path": {"before": {"eV_against_the_top_on_the_structures_mesh": -0.7, "parting_Ir1–C2_Å": 2.63, "forming_C8–H16_Å": 3.04, "bonded": "Ir to 1 Ir and 1 Si; C to 1 Si; C to 1 Ir and 1 Si; O to 1 Si; H to 1 Ir"}, "top": {"eV_against_the_top_on_the_structures_mesh": 0.0, "parting_Ir1–C2_Å": 2.36, "forming_C8–H16_Å": 1.44, "bonded": "Ir to 1 Si; C to 1 Si; C to 1 Ir and 1 Si; O to 1 Si; H to 1 Ir"}, "after": {"eV_against_the_top_on_the_structures_mesh": -0.6, "parting_Ir1–C2_Å": 2.44, "forming_C8–H16_Å": 1.1, "bonded": "Ir to 1 Si; C to 1 Si; C to 1 Ir and 1 Si; O to 1 Si"}}, "at_the_top": {"bonds_to_the_slab_Å": {"Ir1–Si(s)": [2.39], "C10–Si(s)": [1.93], "C12–Ir(s)": [1.99], "C12–Si(s)": [2.32], "O13–Si(s)": [1.79], "H16–Ir(s)": [1.83]}, "own_bonds_Å": {"Ir1–C2": 2.36, "Ir1–C4": 2.42, "C2–C4": 1.43, "C4–C6": 1.41, "C2–C10": 1.51, "C8–C10": 1.53, "Ir1–C12": 1.95, "C12–O13": 1.32, "Ir1–C14": 1.84, "C14–O15": 1.16}, "bader_charge_e": -1.45, "bader_charges_e": {"Ir1": 0.14, "C2": -0.12, "C4": -0.08, "C6": -0.03, "C8": -0.06, "C10": -0.58, "C12": 0.41, "O13": -1.29, "C14": 0.96, "O15": -1.1}, "work_function_eV": {"clean": 4.95, "with_it": 4.68}, "d_band_centre_of_the_bonded_atoms_when_clean_eV": -2.08, "largest_move_of_a_slab_atom_Å": 0.3, "wavenumbers_cm-1": "998i 40 59 72 87 110 123 142 191 206 225 274 309 405 427 479 495 510 531 534 580 742 754 767 776 803 830 879 901 956 981 1005 1042 1051 1078 1125 1171 1193 1238 1320 1392 1405 1990 2864 3044 3092 3106 3121", "structure_Å": "Ir1 0.00 0.00 2.07; C2 0.87 2.07 2.79; H3 -0.01 2.63 3.11; C4 1.52 1.10 3.60; H5 1.14 0.67 4.53; C6 2.86 0.93 3.17; H7 3.56 0.21 3.59; C8 3.14 1.82 2.10; H9 4.14 2.23 1.95; C10 1.94 2.75 1.96; H11 2.22 3.70 2.46; C12 -0.75 -1.61 1.26; O13 -1.69 -2.42 1.70; C14 -1.12 -0.11 3.52; O15 -1.90 -0.14 4.37; H16 3.25 0.92 0.98; Si(s) -1.20 0.86 0.19; Si(s) 1.43 3.24 0.17; Ir(s) -0.45 -1.50 -0.70; Si(s) -2.44 -2.70 0.10; Ir(s) 3.80 0.04 -0.54"}}, "doubts": ["Some of these results are doubtful; see the notes after them."], "notes_on_the_results": {"doubts": ["IrCp(CO)2* has a ring that lies on the slab, and holds its Ir by only one carbon, so it's well on the way to splitting."]}, "run_times": ["a search for a fragment's poses with the learned potential PET-MAD (111 atoms): 1,292 s on 16 vCPUs (Intel Xeon).", "a search for a step's saddles with the learned potential PET-MAD (112 atoms): 2,222 s on 16 vCPUs (Intel Xeon).", "rev-vdW-DF2 search for a saddle and its ends in our DFT code, with the learned potential PET-MAD choosing the steps, 2 runs (112 atoms): 449 to 1,476 s each on 16 vCPUs (AMD EPYC).", "rev-vdW-DF2 relaxation of a slab in our DFT code (96 atoms): 55 s on 16 vCPUs (AMD EPYC).", "rev-vdW-DF2 single point on a slab in our DFT code, with a search for lower electronic states, 3 runs (96 to 112 atoms): 29 to 371 s each on 16 vCPUs (AMD EPYC, Intel Xeon).", "r²SCAN+rVV10 single point on a slab in our DFT code, with a search for lower electronic states, 2 runs (96 to 112 atoms): 116 to 172 s each on 16 vCPUs (AMD EPYC).", "optB88-vdW single point on a slab in our DFT code, with a search for lower electronic states, 2 runs (96 to 112 atoms): 31 to 44 s each on 16 vCPUs (AMD EPYC).", "RPBE single point on a slab in our DFT code, with a search for lower electronic states, 2 runs (96 to 112 atoms): 21 to 42 s each on 16 vCPUs (AMD EPYC).", "searches for saddles and their ends with a learned potential, and not DFT (112 atoms): 12 s on one shared H100.", "rev-vdW-DF2 force constants of an adsorbate by finite differences in our DFT code, 3 runs (112 atoms): 560 to 790 s each on 16 vCPUs (AMD EPYC)."]}